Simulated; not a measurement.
{"formula": "BaSr3I8", "space_group": "R-3m", "property": "Bader charges", "method": {"name": "r²SCAN+rVV10, with Bader's analysis of the density", "program": "our DFT code", "known_error": "In our tests on over 100 crystals, our DFT code's and VASP's mean charges of an element differed by 0.01 e in the median, and by about 0.3 e at most, in perchlorates, where our DFT code's match a calculation with all the electrons."}, "notes": ["A Bader charge is not an oxidation state: in a salt it's usually smaller, and in an alloy it also counts how the atoms share the space.", "Our own script averages the atoms' charges, and gives any maximum of the density on a bond between two like atoms of a non-metal or metalloid to those atoms.", "The values leave out spin–orbit coupling.", "The remaining notes are on the crystal's structure and ground state.", "The gap of a halide in r²SCAN+rVV10 is typically 25 to 35% too narrow, by our tests.", "With spin–orbit coupling a gap in r²SCAN+rVV10 is usually too narrow, so it needn't be nearer the real one than the gap without."], "structure": {"cell": {"a": 9.732, "c": 20.56}, "sites": [["Ba", "3a", 0, 0, 0], ["Sr", "9e", 0.5, 0, 0], ["I", "6c", 0, 0, 0.2473], ["I", "18h", 0.1599, 0.8401, 0.5799]], "relaxed_in": "r²SCAN+rVV10", "starting_structure": "a calculated one from the Alexandria database"}, "values": {"mean_charges_e": {"Ba": 1.5, "Sr": 1.55, "I": -0.77}, "mean_basin_volumes_Å3": {"Ba": 29.3, "Sr": 20.8, "I": 57.0}}, "ground_state": {"method": "r²SCAN+rVV10", "program": "our DFT code", "energy_above_hull_meV_per_atom": 40, "magnetic_order": "none"}, "notes_on_the_results": {"notes": ["The basins leave out 3% of the cell, where the density is under 0.001 electrons per bohr³.", "The remaining notes are on the crystal's structure and ground state.", "The crystal's relaxation began in space group C2/m with 12 atoms in the primitive cell, and ended within 0.03 Å of the higher symmetry of space group R-3m."]}, "run_times": {"this_property": ["Our DFT code, r²SCAN+rVV10 single point with Bader charges (12 atoms, 72 k-points): 19 s on 16 vCPUs (Intel Xeon)."]}}